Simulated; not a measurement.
{"formula": "Sr(BF4)2", "space_group": "C2/m", "property": "Bader charges", "method": {"name": "r²SCAN, with Bader's analysis of the density", "program": "our DFT code", "known_error": "In our tests on over 100 crystals, our DFT code's and VASP's mean charges of an element differed by 0.01 e in the median, and by about 0.3 e at most, in perchlorates, where our DFT code's match a calculation with all the electrons."}, "notes": ["A Bader charge is not an oxidation state: in a salt it's usually smaller, and in an alloy it also counts how the atoms share the space.", "Our own script averages the atoms' charges, and gives any maximum of the density on a bond between two like atoms of a non-metal or metalloid to those atoms.", "The remaining notes are on the crystal's structure and ground state.", "The gap of a halide in r²SCAN is typically 25 to 35% too narrow, by our tests."], "values": {"mean_charges_e": {"Sr": 1.81, "B": 2.52, "F": -0.86}, "mean_basin_volumes_Å3": {"Sr": 16.8, "B": 1.0, "F": 13.4}}, "structure": {"cell": {"a": 11.887, "b": 4.893, "c": 4.644, "beta": 111.22}, "sites": [["Sr", "2a", 0, 0, 0], ["B", "4i", 0.3468, 0, 0.3965], ["F", "4i", 0.2219, 0, 0.3138], ["F", "4i", 0.4026, 0, 0.7223], ["F", "8j", 0.1165, 0.2657, 0.7176]], "relaxed_in": "r²SCAN", "starting_structure": "a calculated one from the Alexandria database"}, "ground_state": {"method": "r²SCAN", "program": "our DFT code", "energy_above_hull_meV_per_atom": 11, "magnetic_order": "none"}, "notes_on_the_results": {"notes": ["The remaining notes are on the crystal's structure and ground state.", "The crystal lies 11 meV per atom above another structure of this formula, in space group Pbca."]}, "run_times": {"this_property": ["Our DFT code, r²SCAN single point with Bader charges (11 atoms, 336 k-points): 20 s on 4 vCPUs (AMD EPYC)."]}}